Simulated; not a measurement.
{"formula": "Zn3Al", "space_group": "P4/mmm", "property": "relaxed structure and formation energy", "method": {"name": "r²SCAN", "program": "dft", "known_error": "On alloys and other crystals with few anions or none in our tests, it missed measured formation enthalpies by 0.05 eV per atom and volumes by 1.5% on average. Its competing phases and elements may have used any of our builds. Put on one zero, their energies agreed within 0.13 meV per atom in nine of ten, but about one magnetic run in fifty ended in another state."}, "notes": ["A learned potential took the relaxation's first steps, and DFT finished it. No distortion of lower symmetry was looked for, except any that an order of spins or orbitals brings, so the crystal may be unstable against one.", "The hull is built from a list of measured and predicted phases of these elements, in the same method. Most of those were relaxed by a learned potential and then loosely by DFT, which in a few left the potential's cell as it was.", "The states at the Fermi level are averaged over about 0.1 eV.", "A label such as Zn1 counts that element's sites, in the structure's order.", "The formation energy is relative to hcp Zn and fcc Al."], "structure": {"cell": {"a": 2.76, "c": 7.792}, "sites": [["Zn", "1a", 0, 0, 0], ["Zn", "2h", 0.5, 0.5, 0.2443], ["Al", "1b", 0, 0, 0.5]], "relaxed_in": "r²SCAN", "before_relaxation": {"source": "a calculated one from the Alexandria database", "space_group": "P4/mmm", "cell": {"a": 2.825, "c": 7.773}, "sites": [["Zn", "1a", 0, 0, 0], ["Zn", "2h", 0.5, 0.5, 0.2454], ["Al", "1b", 0, 0, 0.5]]}}, "values": {"formation_energy_eV_per_atom": 0.036, "energy_above_hull_meV_per_atom": 36, "cohesive_energy_eV_per_atom": 1.97, "band_gap_eV": 0.0, "states_at_fermi_level_per_eV_per_atom": 0.31, "unenhanced_sommerfeld_coefficient_mJ_per_K2_per_mol_of_atoms": 0.74, "density_g_per_cm3": 6.24, "volume_Å3_per_atom": 14.84, "magnetic_order": "none", "dimensions_of_bonding": 3, "is_polar": false, "nearest_neighbours_Å": {"Zn–Zn": 2.73, "Al–Al": 2.76}, "neighbours": {"Zn1": "12 Zn (8 at 2.73 and 4 at 2.76 Å) [cuboctahedron]", "Zn2": "8 Zn (4 at 2.73 and 4 at 2.76 Å) and 4 Al at 2.79 Å [cuboctahedron]", "Al": "4 Al at 2.76 Å and 8 Zn at 2.79 Å [cuboctahedron]"}, "lowest_mixture_of_other_formulas": [{"formula": "Zn", "share_of_atoms": 0.75}, {"formula": "Al", "share_of_atoms": 0.25}], "energy_above_that_mixture_meV_per_atom": 36}, "notes_on_the_results": {"notes": ["Another structure of this formula, one from Alexandria in space group C2/m, lies 1 meV per atom above the crystal, which counts as a tie, and has nearly the same volume.", "No lower state came from starting with parallel spins."]}, "run_times": {"relaxation_and_ground_state": ["The learned potential PET-MAD, first guess at the structure, which DFT may not use (4 atoms): 16 s on 4 vCPUs (AMD EPYC).", "r²SCAN single point, 4 runs (4 atoms): from 4 s (486 k-points, light settings) to 7 s (486 k-points, spin-polarised, light settings) on 4 vCPUs (Intel Xeon), summing to 23 s.", "r²SCAN relaxation (4 atoms, 600 k-points, 5 steps): 8 s on 4 vCPUs (Intel Xeon).", "r²SCAN relaxation (4 atoms, 3,468 k-points, 5 steps): 8 s on 16 vCPUs (Intel Xeon).", "r²SCAN single point with band energies (4 atoms, 726 k-points, bands at 333 k-points): 9 s on 4 vCPUs (Intel Xeon).", "Together these used 5.9 vCPU-minutes."]}}